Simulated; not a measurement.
{"formula": "Rb4ScNp3S8", "space_group": "R-3m", "property": "magnetic ordering temperature, exchange couplings and magnons", "method": {"name": "r²SCAN+rVV10 fit to collinear orders' energies, with a classical Monte Carlo", "program": "The DFT code and UppASD 6.0.2", "known_error": "Our tests had too few crystals with such spins to give its error."}, "notes": ["These values belong to the calculated collinear order, which may well not be the real one, and another order would have others.", "The couplings are from the energies of collinear orders, with the relaxed crystal held. 11 runs were made, in cells of up to 32 atoms. The k-meshes have 24 to 50 points.", "The Curie–Weiss temperature is much rougher than an ordering temperature, and can have the wrong sign where couplings compete.", "With the same couplings, quantum spins S would have mean-field and Curie–Weiss temperatures (S + 1)/S times as large as these classical ones.", "The remaining notes are on the crystal's structure and ground state.", "A partly filled 5f shell has several states in r²SCAN, and a calculation can end in one that is up to 0.1 eV per atom above the lowest, with another gap and another ranking of the magnetic orders.", "The ground state's moments on neptunium are the spins alone, without the orbital moments that spin–orbit coupling brings. The real moments on neptunium, and their order, may be quite different, or they may vanish.", "r²SCAN puts the filled 5f levels of neptunium too high and the empty ones too low, so the real gap may be much wider than r²SCAN's.", "The ground state's two gaps alone don't show whether spin–orbit coupling has inverted the bands.", "With spin–orbit coupling a gap in r²SCAN+rVV10 is usually too narrow, unless the bands are inverted, so it needn't be nearer the real one than the gap without.", "r²SCAN+rVV10 can choose the wrong magnetic order, or give one to a crystal that really has none."], "caution": "Some of these results are doubtful; see the notes after them.", "values": {"curie_temperature_K": null}, "structure": {"cell": {"a": 8.183, "c": 22.739}, "sites": [["Rb", "3a", 0, 0, 0], ["Rb", "9e", 0.5, 0, 0], ["Sc", "3b", 0, 0, 0.5], ["Np", "9d", 0.5, 0, 0.5], ["S", "6c", 0, 0, 0.2328], ["S", "18h", 0.1583, 0.8417, 0.5637]], "relaxed_in": "r²SCAN+rVV10", "starting_structure": "a calculated one from the Alexandria database"}, "ground_state": {"method": "r²SCAN+rVV10", "program": "dft", "energy_above_hull_meV_per_atom": 12, "magnetic_order": "ferromagnetic", "kind_of_order_is_decided_in_this_method": false}, "notes_on_the_results": {"notes": ["The fit is too poor for any of the figures below to be given as a value. Such a misfit comes from couplings of more than two spins, from orbitals that are filled differently in different orders, or from longer couplings than could be fitted.", "They are fitted to E = −Σ J e·e over pairs of unit vectors, so a positive J favours parallel spins. There are 5 couplings, out to 8.2 Å, which take in those of longer bonds. Of the couplings, 2 are too small to tell from none, and taken as none. The fit misses the energies by 2.3 meV per spin, where those energies span 27 meV per spin. The spins are Np 4.0 μB, by the orders' net moments. Spin–orbit coupling is left out, and the functional describes the f moments of Np badly, so what follows may be far from the truth.", "The chief couplings in meV, each with the first atom's number of such neighbours: Np–Np +3.92 (4 at 4.09 Å), +3.74 (4 at 7.09 Å), −4.47 (2 at 8.18 Å).", "All of one atom's couplings add up to: Np +21.7 meV.", "In the model this order is stable against every small turn, so no spiral, canting or other order lies lower.", "In a classical Monte Carlo (UppASD) it orders at 35 K, against 84 K in mean field. In one direction its order has next to no stiffness, since its layers or chains are hardly coupled or since couplings cancel, and a lone layer or chain of such spins never quite orders. So the Monte Carlo's figure is only an estimate: the temperature at which the order spreads across the finite sample that was simulated, or across one of its layers. Whether and where the real crystal orders would depend on its anisotropy and on quantum fluctuations, which are left out. The Curie–Weiss temperature is +84 K for these classical spins.", "Magnons, by UppASD's linear spin-wave theory without anisotropy: their band is 23 meV wide, and some spins twist almost freely, at least in one direction, so no stiffness is given for the long waves.", "The remaining notes are on the crystal's structure and ground state.", "The magnetic order is undecided, since the lowest states are too close to rank with confidence.", "The gap depends on the order: in r²SCAN+rVV10 and on the same k-points, another state, with opposed spins and no net moment, has a gap that is 0.12 eV wider."]}, "run_times": {"this_property": ["r²SCAN+rVV10 single point, 10 runs (spin-polarised): from 3.0 min to 44 min (both of those: 32 atoms, 24 k-points) on 16 vCPUs (Intel Xeon), summing to 2.6 h.", "r²SCAN+rVV10 single point (16 atoms, 50 k-points, spin-polarised): 6.8 min on 4 vCPUs (Intel Xeon).", "UppASD, classical Heisenberg Monte Carlo temperature scan with the model's ground state and spin waves (3 spins and 15 couplings per cell, supercells of some thousands of spins): 83 s on 16 vCPUs (AMD EPYC).", "Together these used 43 vCPU-hours."]}}